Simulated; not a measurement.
{"formula": "NaTiO(PO4)", "space_group": "Pna2_1", "property": "Bader charges", "method": {"name": "r²SCAN, with Bader's analysis of the density", "program": "our DFT code", "known_error": "In our tests on over 100 crystals, our DFT code's and VASP's mean charges of an element differed by 0.01 e in the median, and by about 0.3 e at most, in perchlorates, where our DFT code's match a calculation with all the electrons."}, "notes": ["Sites are numbered by element in the order of the structure's list, and are given only where an element's atoms differ by 0.05 e or more.", "A Bader charge is not an oxidation state: in a salt it's usually smaller, and in an alloy it also counts how the atoms share the space.", "Our own script averages the atoms' charges, and gives any maximum of the density on a bond between two like atoms of a non-metal or metalloid to those atoms.", "The remaining notes are on the crystal's structure and ground state.", "In a wide-gap oxide of Ti, V, Nb, Ta, Mo or W, the gap in r²SCAN is typically 0 to 15% below the measured edge of absorption, by our tests."], "caution": "The crystal's structure or ground state is in some doubt; see the notes after the results.", "structure": {"cell": {"a": 12.592, "b": 6.273, "c": 10.567}, "sites": [["Na", "4a", 0.1005, 0.2447, 0], ["Na", "4a", 0.1612, 0.7001, 0.2997], ["Ti", "4a", 0.1297, 0.9764, 0.57], ["Ti", "4a", 0.2279, 0.7138, 0.8341], ["P", "4a", 0.0185, 0.1571, 0.3038], ["P", "4a", 0.1836, 0.4722, 0.5678], ["O", "4a", 0.0055, 0.0694, 0.168], ["O", "4a", 0.0268, 0.9726, 0.3979], ["O", "4a", 0.0757, 0.6944, 0.8385], ["O", "4a", 0.1094, 0.2807, 0.5775], ["O", "4a", 0.1168, 0.6654, 0.5294], ["O", "4a", 0.1191, 0.2965, 0.3046], ["O", "4a", 0.2097, 0.9458, 0.7031], ["O", "4a", 0.2297, 0.9437, 0.9653], ["O", "4a", 0.2428, 0.0039, 0.4465], ["O", "4a", 0.2413, 0.5032, 0.6945]], "relaxed_in": "r²SCAN", "starting_structure": "a calculated one from the Materials Cloud three-dimensional crystals database, as copied in the data set Massive Atomic Diversity"}, "values": {"mean_charges_e": {"Na": 0.92, "Ti": 2.39, "P": 3.89, "O": -1.44}, "charges_of_unlike_sites_e": {"O1": -1.51, "O2": -1.56, "O3": -1.46, "O4": -1.48, "O5": -1.52, "O6": -1.51, "O7": -1.13, "O8": -1.51, "O9": -1.18, "O10": -1.51}, "mean_basin_volumes_Å3": {"Na": 9.8, "Ti": 6.9, "P": 2.7, "O": 15.9}}, "ground_state": {"method": "r²SCAN", "program": "our DFT code", "energy_above_hull_meV_per_atom": 18, "magnetic_order": "none"}, "notes_on_the_results": {"notes": ["The basins leave out 5% of the cell, where the density is under 0.001 electrons per bohr³.", "The remaining notes are on the crystal's structure and ground state.", "The crystal lies 18 meV per atom above another structure of this formula, one from the Materials Project in space group P2_1/c."]}, "run_times": {"this_property": ["Our DFT code, r²SCAN single point with Bader charges (64 atoms, 54 k-points): 1.7 min on 16 vCPUs (Intel Xeon)."]}}